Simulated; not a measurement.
{"formula": "SrSnSeS", "space_group": "Pmm2", "property": "Seebeck coefficient against doping and temperature", "of": {"carriers": "electrons"}, "method": {"name": "Boltzmann equation at a constant relaxation time, on HSE06's bands with spin–orbit coupling, as our own script fitted them to its levels and r²SCAN's", "program": "The DFT code and BoltzTraP2 26.3.1", "known_error": "In our tests on 16 doped crystals with gaps under 1 eV in r²SCAN, it missed 66 measured coefficients by 20 μV/K in the median, and nine in ten by under 70."}, "notes": ["BoltzTraP2 interpolated the bands from 439 k-points that symmetry leaves distinct, and misses further points near the edges by about 1 meV.", "The undoped values hang on the gap, and the coefficient above all on the assumption that electrons and holes have the same relaxation time. At 300 K they hold only for a perfect crystal, since a real one's defects can outnumber so few carriers.", "Each mass is that of one parabolic band with as many electrons and the same conductivity or Seebeck coefficient. Those are of the electrons alone, and count the undoped crystal's own among them.", "The values without an axis are for grains of all orientations side by side.", "While one sign of carrier conducts, the coefficient depends on how the relaxation time changes with energy, and not on its length. The second set of values has scattering in proportion to the density of states, which in doped crystals missed measurements by more, nearly always falling short, and sometimes had the wrong sign.", "Doping only moves the Fermi level in the static crystal's bands, which is crude at 10²¹ per cm³. Phonon drag and polarons are left out, and whether the crystal can be so doped or so heated isn't calculated.", "The remaining notes are on the crystal's structure and ground state.", "With spin–orbit coupling a gap in r²SCAN+rVV10 is usually too narrow, so it needn't be nearer the real one than the gap without."], "caution": "Some of these results are doubtful; see the notes after them.", "structure": {"cell": {"a": 4.229, "b": 5.996, "c": 4.424}, "sites": [["Sr", "1a", 0, 0, 0], ["Sn", "1d", 0.5, 0.5, 0.464], ["Se", "1c", 0.5, 0, 0.4959], ["S", "1b", 0, 0.5, 0.0785]], "relaxed_in": "r²SCAN+rVV10", "starting_structure": "a calculated one from the Alexandria database"}, "values": {"net_doping_per_cm3": [1e+18, 1e+19, 1e+20, 1e+21], "seebeck_coefficient_microvolt_per_K": {"300 K": [-318, -137, -45, null], "600 K": [-395, -227, -89, null], "900 K": [-93, -276, -132, null]}, "seebeck_coefficient_with_scattering_by_density_of_states_microvolt_per_K": {"300 K": [-284, -97, -23, null], "600 K": [-339, -167, -44, null], "900 K": [-95, -207, -67, null]}, "seebeck_coefficient_by_axis_microvolt_per_K": {"a": {"300 K": [-325, -149, -53, null], "600 K": [-424, -245, -101, null], "900 K": [-272, -302, -142, null]}, "b": {"300 K": [-316, -130, -44, null], "600 K": [-331, -218, -93, null], "900 K": [259, -237, -153, null]}, "c": {"300 K": [-315, -132, -40, null], "600 K": [-397, -217, -78, null], "900 K": [-251, -268, -116, null]}}, "conductivity_over_relaxation_time_1e18_per_ohm_m_s": {"300 K": [0.12, 1.1, 9.1, null], "600 K": [0.11, 1.0, 8.9, null], "900 K": [0.24, 0.98, 8.7, null]}, "conductivity_over_relaxation_time_by_axis_1e18_per_ohm_m_s": {"a": {"300 K": [0.1, 0.97, 11, null], "600 K": [0.1, 1.0, 11, null], "900 K": [0.2, 1.0, 11, null]}, "b": {"300 K": [0.055, 0.51, 3.7, null], "600 K": [0.051, 0.45, 3.7, null], "900 K": [0.24, 0.45, 3.8, null]}, "c": {"300 K": [0.19, 1.8, 13, null], "600 K": [0.17, 1.6, 12, null], "900 K": [0.29, 1.4, 12, null]}}, "undoped_seebeck_coefficient_microvolt_per_K": {"300 K": 186, "600 K": 119, "900 K": 96}, "undoped_seebeck_coefficient_with_scattering_by_density_of_states_microvolt_per_K": {"300 K": 265, "600 K": 106, "900 K": 50}, "undoped_seebeck_coefficient_by_axis_microvolt_per_K": {"a": {"300 K": -218, "600 K": -133, "900 K": -125}, "b": {"300 K": 687, "600 K": 446, "900 K": 374}, "c": {"300 K": -151, "600 K": -121, "900 K": -118}}, "undoped_conductivity_over_relaxation_time_1e18_per_ohm_m_s": {"300 K": 0.00011, "600 K": 0.028, "900 K": 0.24}, "undoped_conductivity_over_relaxation_time_by_axis_1e18_per_ohm_m_s": {"a": {"300 K": 6.1e-05, "600 K": 0.018, "900 K": 0.16}, "b": {"300 K": 0.00013, "600 K": 0.036, "900 K": 0.31}, "c": {"300 K": 0.00013, "600 K": 0.03, "900 K": 0.23}}, "undoped_carriers_of_each_sign_per_cm3": {"300 K": 370000000000000.0, "600 K": 1.1e+17, "900 K": 1e+18}, "fermi_level_above_the_conduction_band_bottom_eV": {"300 K": [-0.04, 0.05, 0.25, null], "600 K": [-0.12, 0.01, 0.24, null], "900 K": [-0.2, -0.05, 0.21, null]}, "conductivity_mass_in_electron_masses": {"300 K": [0.24, 0.26, 0.31, null], "600 K": [0.27, 0.28, 0.32, null], "900 K": [0.29, 0.3, 0.32, null]}, "seebeck_mass_in_electron_masses": {"300 K": [0.25, 0.25, 0.33, null], "600 K": [0.27, 0.28, 0.34, null], "900 K": [0.3, 0.31, 0.37, null]}, "highest_power_factor_over_relaxation_time_1e10_W_per_m_K2_s": {"300 K": 2.3, "600 K": 9.7, "900 K": 25}, "doping_at_that_power_factor_per_cm3": {"300 K": 4e+20, "600 K": 4e+20, "900 K": 4e+20}, "seebeck_coefficient_at_that_power_factor_microvolt_per_K": {"300 K": -29, "600 K": -58, "900 K": -89}, "with_a_coefficient_of_at_least_100_microvolt_per_K": {"highest_power_factor_over_relaxation_time_1e10_W_per_m_K2_s": {"300 K": 2.0, "600 K": 7.2, "900 K": 18}, "doping_at_that_power_factor_per_cm3": {"300 K": 2e+19, "600 K": 7e+19, "900 K": 2e+20}, "seebeck_coefficient_at_that_power_factor_microvolt_per_K": {"300 K": -101, "600 K": -105, "900 K": -100}}, "gap_of_these_bands_eV": 0.47}, "ground_state": {"method": "r²SCAN+rVV10", "program": "dft", "energy_above_hull_meV_per_atom": 61, "magnetic_order": "none"}, "notes_on_the_results": {"notes": ["The bands are r²SCAN's, corrected by a fit to HSE06's own levels at 70 k-points. Near the edges the fit misses a point that is left out of it by about 1 meV, on average.", "The bands have a gap of 0.47 eV, against a gap of 0.32 eV in r²SCAN with spin–orbit coupling.", "Within 0.3 eV of their bottom, the conduction bands have minima at a point near k = (0.05, 0.5, 0.5) (one valley, in one spin–orbit branch). Here k is in the reciprocal axes of the conventional cell. Valleys with a barrier of under 15 meV between them count as one. Where the coupling parts the spins, a valley that is named for a point may lie beside it.", "The undoped crystal's own electrons and holes change the coefficient by 10 μV/K or more up to 10¹⁸ per cm³ at 600 K and up to 10¹⁹ at 900 K, and the second set's often at heavier doping and lower temperature too. Those values hang on the gap, and on giving electrons and holes the same relaxation time.", "A null Seebeck coefficient at one doping is where the Fermi level would lie over 0.5 eV beyond the gap, which wasn't calculated.", "The highest power factor is sought among the dopings of 10¹⁷ to 10²¹ per cm³ that give the coefficient the carriers' own sign, and leave the Fermi level within 0.5 eV of the gap. At 300, 600 and 900 K it is still rising at one of those limits. At 300, 600 and 900 K its coefficient is under 100 μV/K in size, so the carriers' own conduction of heat would leave a poor thermoelectric.", "The remaining notes are on the crystal's structure and ground state.", "In r²SCAN+rVV10, a gap as narrow as this crystal's is often half the real one, or less."]}, "run_times": {"this_property": ["r²SCAN single point, 2 runs (4 atoms): 6 s (90 k-points) and 9 s (350 k-points) on 4 vCPUs (AMD EPYC).", "r²SCAN single point with band energies, 4 runs (4 atoms, 200 k-points): from 8 s (bands at 34 k-points) to 14 s (bands at 206 k-points) on 4 vCPUs (AMD EPYC), summing to 43 s.", "r²SCAN+SOC single point with band energies, 4 runs (4 atoms, 180 k-points): from 12 s (bands at 161 k-points) to 17 s (bands at 133 k-points) on 16 vCPUs (Intel Xeon), summing to 60 s.", "r²SCAN+SOC single point with band energies, 2 runs (4 atoms, 180 k-points): 26 s (bands at 4 k-points) and 34 s (bands at 22 k-points) on 4 vCPUs (Intel Xeon).", "Gaussian-process model of a hybrid's correction to the bands, 3 runs: 2 s each on 4 vCPUs (AMD EPYC), summing to 6 s.", "HSE06+SOC single point with band energies, 2 runs (4 atoms, 64 k-points, light settings): 1.9 min (bands at 28 k-points) and 2.0 min (bands at 20 k-points) on 16 vCPUs (Intel Xeon).", "BoltzTraP2, band interpolation and Boltzmann transport (4 atoms, 6 bands, 439 irreducible k-points): 23 s on 4 vCPUs (AMD EPYC).", "BoltzTraP2, band interpolation and search for valleys (4 atoms, 6 bands, 439 irreducible k-points): 18 s on 4 vCPUs (AMD EPYC).", "Together these used 91 vCPU-minutes."]}}